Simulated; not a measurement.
{"formula": "Ba3Mg7Ag4", "space_group": "C2/m", "property": "Bader charges", "method": {"name": "r²SCAN, with Bader's analysis of the density", "program": "our DFT code", "known_error": "In our tests on over 100 crystals, our DFT code's and VASP's mean charges of an element differed by 0.01 e in the median, and by about 0.3 e at most, in perchlorates, where our DFT code's match a calculation with all the electrons."}, "notes": ["Sites are numbered by element in the order of the structure's list, and are given only where an element's atoms differ by 0.05 e or more.", "A Bader charge is not an oxidation state: in a salt it's usually smaller, and in an alloy it also counts how the atoms share the space.", "Our own script averages the atoms' charges, and gives any maximum of the density on a bond between two like atoms of a non-metal or metalloid to those atoms.", "Electrons between the atoms, as in an electride, count as an atom's unless the density has a maximum there."], "structure": {"cell": {"a": 17.659, "b": 4.836, "c": 10.784, "beta": 123.37}, "sites": [["Ba", "2a", 0, 0, 0], ["Ba", "4i", 0.3025, 0, 0.2951], ["Mg", "2c", 0, 0, 0.5], ["Mg", "4i", 0.1559, 0, 0.4259], ["Mg", "4i", 0.3214, 0, 0.9874], ["Mg", "4i", 0.4933, 0, 0.6975], ["Ag", "4i", 0.1148, 0, 0.8279], ["Ag", "4i", 0.3393, 0, 0.7143]], "relaxed_in": "r²SCAN", "starting_structure": "a calculated one from the Alexandria database"}, "values": {"mean_charges_e": {"Ba": 1.09, "Mg": 0.86, "Ag": -2.33}, "charges_of_unlike_sites_e": {"Ba1": 1.21, "Ba2": 1.03, "Mg1": 0.5, "Mg2": 0.8, "Mg3": 1.06, "Mg4": 0.9, "Ag1": -2.38, "Ag2": -2.27}, "mean_basin_volumes_Å3": {"Ba": 30.0, "Mg": 15.6, "Ag": 46.3}}, "ground_state": {"method": "r²SCAN", "program": "our DFT code", "energy_above_hull_meV_per_atom": 45, "magnetic_order": "none"}, "run_times": {"this_property": ["Our DFT code, r²SCAN single point with Bader charges (14 atoms, 240 k-points): 28 s on 16 vCPUs (AMD EPYC)."]}}